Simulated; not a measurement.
{"formula": "CaNi2PaO6", "space_group": "P2_1", "property": "electric field gradients and quadrupole couplings", "method": {"name": "r²SCAN+U (U = 2.4 eV on Ni)", "program": "our DFT code", "known_error": "In our tests on 74 crystals, none a known magnet or with a U, 83 quadrupole couplings lay typically 10% from the measured ones, but small ones can be far off, and in four salts with nearly degenerate d orbitals Fe's Mössbauer splittings were mostly 1.6 to 3 times too large."}, "notes": ["The gradients are for atoms at rest. Vzz is the tensor's principal value of largest size. A coupling is the size of eQVzz/h, for the isotope's tabulated quadrupole moment Q (Stone, IAEA, INDC(NDS)-0833, 2021). A site's number counts its element's sites in the structure's order.", "Spin–orbit coupling is left out, which can move the gradients at and beside Pa. In our tests it moved some heavy elements' by next to nothing, and Bi's in Bi₂Se₃ by over half.", "The gradients are those of the magnetic state, whose order, uneven filling of the orbitals or slight distortion can give a site a gradient or an asymmetry that the structure's symmetry forbids. Where it makes a site's atoms differ, the largest is given. An NQR line leaves out the hyperfine field of that order, which would split it.", "The remaining notes are on the crystal's structure and ground state.", "Few compounds of Pa have been made, so a missing competing phase is likelier than usual.", "In our tests on oxides of divalent Mn or Ni, the gap in r²SCAN with a U was mostly too narrow, by up to 1.8 eV.", "r²SCAN+U can choose the wrong magnetic order, or give one to a crystal that really has none.", "With a U, an order of the d orbitals can distort a crystal far more than it really does."], "caution": "Some of these results are doubtful; see the notes after them.", "structure": {"cell": {"a": 5.91, "b": 5.4, "c": 8.069, "beta": 99.49}, "sites": [["Ca", "2a", 0.152, 0, 0.3421], ["Ni", "2a", 0.1831, 0.4914, 0.0751], ["Ni", "2a", 0.3142, 0.4926, 0.4464], ["Pa", "2a", 0.3032, 0.9429, 0.796], ["O", "2a", 0.0259, 0.7, 0.9146], ["O", "2a", 0.0351, 0.6258, 0.2545], ["O", "2a", 0.1704, 0.7076, 0.5958], ["O", "2a", 0.3675, 0.2991, 0.2404], ["O", "2a", 0.3977, 0.1827, 0.583], ["O", "2a", 0.4416, 0.6769, 0.0417]], "relaxed_in": "r²SCAN+U (U = 2.4 eV on Ni)", "starting_structure": "a calculated one from the Alexandria database"}, "values": {"sites": {"Ca": {"Vzz_1e21_V_per_m2": -3.83, "asymmetry": 0.87, "isotope": "43Ca", "quadrupole_coupling_size_MHz": 3.78, "highest_NQR_line_MHz": 0.744}, "Ni1": {"Vzz_1e21_V_per_m2": 3.47, "asymmetry": 0.7, "isotope": "61Ni", "quadrupole_coupling_size_MHz": 13.6, "highest_NQR_line_MHz": 7.32}, "Ni2": {"Vzz_1e21_V_per_m2": -6.17, "asymmetry": 0.72, "isotope": "61Ni", "quadrupole_coupling_size_MHz": 24.2, "highest_NQR_line_MHz": 13.1}, "Pa": {"Vzz_1e21_V_per_m2": null}, "O1": {"Vzz_1e21_V_per_m2": 10.5, "asymmetry": 0.55, "Vzz_axis": "at 16° to its shortest bond (to Ni)", "isotope": "17O", "quadrupole_coupling_size_MHz": 6.49, "highest_NQR_line_MHz": 1.85}, "O2": {"Vzz_1e21_V_per_m2": -4.2, "asymmetry": 0.91, "Vzz_axis": "at 87° to its shortest bond (to Ni)", "isotope": "17O", "quadrupole_coupling_size_MHz": 2.6, "highest_NQR_line_MHz": 0.699}, "O3": {"Vzz_1e21_V_per_m2": 3.22, "asymmetry": 0.37, "Vzz_axis": "towards a neighbouring Ni", "isotope": "17O", "quadrupole_coupling_size_MHz": 1.99, "highest_NQR_line_MHz": 0.583}, "O4": {"Vzz_1e21_V_per_m2": 7.25, "asymmetry": 0.61, "Vzz_axis": "towards a neighbouring Ni", "isotope": "17O", "quadrupole_coupling_size_MHz": 4.49, "highest_NQR_line_MHz": 1.27}, "O5": {"Vzz_1e21_V_per_m2": -4.31, "asymmetry": 0.79, "Vzz_axis": "at 79° to its shortest bond (to Ni)", "isotope": "17O", "quadrupole_coupling_size_MHz": 2.67, "highest_NQR_line_MHz": 0.731}, "O6": {"Vzz_1e21_V_per_m2": 9.29, "asymmetry": 0.13, "Vzz_axis": "towards a neighbouring Ni", "isotope": "17O", "quadrupole_coupling_size_MHz": 5.75, "highest_NQR_line_MHz": 1.72}}}, "ground_state": {"method": "r²SCAN+U", "program": "our DFT code", "energy_above_hull_meV_per_atom": 218, "magnetic_order": "ferrimagnetic", "kind_of_order_is_decided_in_this_method": false}, "notes_on_the_results": {"notes": ["In 10²¹ V/m², Vzz comes out as −76.2 (asymmetry 0.47) at Pa. That isn't given as a value, since the f shell may be partly filled, and this calculation can't be relied on for which of its orbitals are filled.", "By Löwdin's projections, O1's p orbital along the axis of Vzz holds 1.50 electrons, and the two across it 1.73 each on average; O4's p orbital along the axis of Vzz holds 1.54 electrons, and the two across it 1.69 each on average; O6's p orbital along the axis of Vzz holds 1.49 electrons, and the two across it 1.68 each on average. These counts move charge from anions to cations, so they compare only between sites with like neighbours, and to about 0.03 electron. In our tests such counts followed large changes of a gradient, but not always those of about 10%.", "The gradient at Ni1 and Ni2 is less sure than the known error says. In our repeats of gradients over 0.3 × 10²¹ V/m² that passed our other checks, our DFT code's and VASP's sizes differed by over a quarter at 17 of 48 sites of Ni and 12 of 44 of Ir, against 4% of all others.", "Where the asymmetry is near 1, Vzz's sign and axis say little.", "The remaining notes are on the crystal's structure and ground state.", "The crystal's relaxation moved far from the starting structure.", "The crystal's relaxation began in space group P2_1/c with 20 atoms in the primitive cell, and didn't keep that symmetry.", "The magnetic order is undecided, since a start with parallel spins from this structure ends lower.", "The pattern of the opposed spins is in doubt, since the order that was lowest in rougher runs seems to lack a change of structure by which the ground state gained.", "Against the structure on which the magnetic orders were first compared, the lowest one's relaxation strains the crystal by up to 7.7% and shifts atoms by up to 1.02 Å.", "Relaxed from the crystal's structure, a start with parallel spins ends as low or lower, so the magnetic order is in doubt.", "The electrons with a U may settle in several states, and this is the lowest that a search found in this cell."]}, "run_times": {"this_property": ["Our DFT code, r²SCAN+U single point with electric field gradients (20 atoms, 336 k-points, spin-polarised): 4.1 min on 16 vCPUs (Intel Xeon).", "Our DFT code, r²SCAN+U single point (20 atoms, 336 k-points, spin-polarised): 4.0 min on 16 vCPUs (Intel Xeon).", "Together these used 2.2 vCPU-hours."]}}